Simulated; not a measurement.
{"formula": "ZnF2", "space_group": "P4_2/mnm", "property": "the elastic constants, and the bulk, shear and Young's moduli", "method": {"name": "small strains, starting from the crystal as relaxed in revPBE+D3", "program": "our DFT code", "run_in": "revPBE+D3", "as_run": ["Our DFT code strained the relaxed crystal, in revPBE+D3."], "in_general": "The cell is strained slightly along each independent direction, its atoms are relaxed, and the elastic constants are read from the stresses, in the ground state's own method and magnetic order. The moduli are Hill's means for a dense polycrystal at 0 K. They say how a perfect crystal gives at first, and nothing of when it yields or breaks. Our DFT code, VASP or ABINIT gives the forces and stresses, and our own scripts fit the constants to them. Outside our DFT code they also relax the atoms, and they correct VASP's stress for its cutoff."}, "notes": ["Our DFT code strained the relaxed crystal, in revPBE+D3."], "caution": "Some of these results are doubtful; see the notes after them.", "values": {"bulk_modulus_in_GPa": 97, "shear_modulus_in_GPa": 31, "Young's_modulus_in_GPa": 84}, "structure": {"cell": {"a": 4.779, "c": 3.191}, "sites": [["Zn", "2a", 0, 0, 0], ["F", "4f", 0.3035, 0.3035, 0]], "relaxed_in": "revPBE+D3", "starting_structure": "a measured one from the Crystallography Open Database"}, "notes_on_the_results": {"notes": ["Elastic constants in GPa (atoms relaxed under strains of about 1%, x along a and y in the plane of a and b): C₁₁ = 107, C₁₂ = 87.9, C₁₃ = 80.8, C₃₃ = 175, C₄₄ = 32.8, C₆₆ = 77.1.", "A polycrystal, by Hill's mean: bulk modulus 96.9 GPa, shear modulus 31.1 GPa, Young's modulus 84.3 GPa, Poisson's ratio 0.36. The crystal is so anisotropic that the mean is only a rough guide, since Reuss's and Voigt's bounds put the shear modulus between 24.4 and 37.8 GPa."]}, "run_times": {"this_calculation": ["Our DFT code, revPBE+D3 relaxation in a fixed cell for the elastic constants, 5 runs (6 atoms, 250 k-points): from 2 s (1 step) to 8 s (5 steps) on 4 vCPUs, summing to 28 s."]}}